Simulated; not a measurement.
{"property": "adsorption energy", "adsorbate": "HfCp2Me2", "adsorbate_name": "bis(cyclopentadienyl)dimethylhafnium", "adsorbate_formula": "C12H16Hf", "surface": "Ru(0001), with a full layer of H in fcc hollows", "series": ["Adsorption of compounds of Hf on Ru(0001), with a full layer of H in fcc hollows, changing the ligands", "Adsorption of HfCp2Me2 on Ru(0001), changing how the surface is ended"], "definition": "The energy of the slab with one adsorbate, less those of the relaxed clean slab and the free adsorbate, so that a negative one means binding. It has no zero-point, thermal or spin–orbit term.", "method": "Plane-wave PAW DFT, with a dipole correction and Gaussian smearing of 0.2 eV, extrapolated to none. r²SCAN+rVV10 relaxed the slabs at a cutoff of 570 eV with a shifted 2×2 mesh, and their energies are single points with a shifted 3×3 mesh. rev-vdW-DF2 and vdW-DF2 each relaxed the lowest structure and its references again, with no search of its own (so a looser form may be lower in it) and with the slab scaled to its own lattice, at 510 eV (570 for vdW-DF2). The free adsorbate is in a box, at Γ with 0.01 eV of smearing, relaxed from a conformer that the learned potential OrbMol chose. The DFT code's cutoffs are the middle of a smooth edge, and its single points have its search for lower electronic states. The slab's runs have no spin.", "slab": "The slab was cut from the bulk crystal, with 4 atomic layers. The lowest 2 are held at the bulk's places. Its cell has 64 Ru and 16 H, and one adsorbate on one side, which is 0.99 per nm².", "search": "The learned potential PET-MAD with D3 and another learned potential proposed poses from 240 starts and 48 further moves. DFT took a few steps in 14 trials, and went on to relax 4. The search was for the whole molecule, and didn't look for its reactions, whose products may lie much lower. A further search with PET-MAD, from 80 more starts, let the molecule's ligands slip on its metal, and DFT's trials include its best whole poses. Starts were put in contact, so a barrier may lie between the gas and a structure here.", "known_errors": "This sort of face wasn't checked against measurements. On others r²SCAN+rVV10 mostly bound small adsorbates too strongly, with mean errors of 23% for atoms, radicals and CO on bare metals, 31% for other molecules there and 41% on bare conducting compounds. Against the RPA on its own structures, on Cu, Ru, Mo and TiN, r²SCAN+rVV10 bound molecules more strongly by 0.42 eV on average (44%, in 38 cases), and atoms and radicals by 0.45 eV (12%, in 17). rev-vdW-DF2 did so by 21% and 13%. In 70 random cases, two searches that were at least as thorough as this one differed by over 0.05 eV in five (by up to 1.2 eV, or about 50%), and in a sixth only one of them found a minimum with the molecule whole. So a lower structure is missed in a few per cent or more. In 25 cases, 1.3 to 2 times the area moved the energy by 0.02 eV on average (1%), and 0.19 at most. On ten metallic faces two more held layers moved CO's and O's energies by 0.06 eV on average (2%), and by 0.13 at most.", "adsorption_energy_eV": {"r²SCAN+rVV10": -0.74, "rev-vdW-DF2": -0.6, "vdW-DF2": -0.59}, "agreement": "The 3 functionals agree on the sign. They span 0.15 eV, or 20% of r²SCAN+rVV10's value.", "log10_of_the_desorption_rate_per_s": {"about": "Only an estimate, which takes the binding energy for the barrier. Its prefactor of 1e16 per second is assumed, and could be off by two or three powers of ten. Each 0.1 eV of error in the energy is about another, and r²SCAN+rVV10 mostly binds too strongly, so the true rate is probably higher, and may lie outside the range. A reaction may come first.", "150 °C": {"r²SCAN+rVV10": 7, "range_over_the_functionals": [7, 9]}, "300 °C": {"r²SCAN+rVV10": 9, "range_over_the_functionals": [9, 11]}}, "in_r²SCAN+rVV10": {"geometry": {"about": "A bond here is a distance within 0.4 Å of the sum of two covalent radii, or 0.3 Å with H.", "binding": "No atom of it is within bonding distance of the surface, and it has no ordinary hydrogen bond.", "pair_that_comes_nearest_to_a_bond_ang": {"adsorbate H to surface Ru": 2.9}, "height_of_its_lowest_C_over_the_outermost_Ru_ang": 3.96, "its_most_changed_bonds_free_and_adsorbed_ang": {"Hf–C": [[2.493, 2.525], [2.525, 2.497], [2.496, 2.524], [2.525, 2.497]]}, "largest_move_in_the_slab_but_for_H_ang": {"Ru": 0.0}, "shortest_distance_to_its_periodic_images_ang": 5.15}, "parts_of_the_energy_eV": {"straining_the_slab": 0.0, "straining_the_adsorbate": 0.0, "between_its_periodic_images_without_the_slab": -0.03, "joining_the_two_in_those_shapes": -0.71}, "rVV10's_term_within_the_whole_eV": -0.61, "bader_charges_e": {"net_on_the_adsorbate's_atoms": -0.02}, "dipole_of_the_free_adsorbate_debye": 1.79, "work_function_clean_and_covered_eV": [5.08, 5.05], "d_band_centre_of_the_clean_site_from_the_fermi_level_eV": {"Ru": -1.82}, "other_relaxed_structures": [{"binding": "No atom of it is within bonding distance of the surface, and it has no ordinary hydrogen bond.", "energy_from_the_same_zero_eV": -0.66}, {"binding": "It has become C12H17Hf (with H from the slab, with no bond to the surface). Within the adsorbate 1 Hf–H bond formed. Within the slab 3 Ru–H bonds opened.", "energy_from_the_same_zero_eV": -0.12}], "structure": {"about": "In Å, from the slab's nearest atom, with z along the outward normal.", "cell_ang": [[10.788, 0.0, 0.0], [-5.394, 9.343, 0.0], [0.0, 0.0, 28.0]], "adsorbate": ["Hf 0.31 -0.66 4.16", "C -1.66 0.94 4.28", "C -1.63 0.44 2.96", "C -1.89 -0.95 3.02", "C -2.10 -1.30 4.38", "C -1.96 -0.12 5.15", "H -1.45 1.96 4.56", "H -1.40 1.01 2.07", "H -1.94 -1.62 2.17", "H -2.34 -2.28 4.75", "H -2.04 -0.06 6.22", "C 0.83 -2.78 2.96", "C 2.03 -2.03 2.92", "C 2.51 -1.91 4.24", "C 1.62 -2.60 5.10", "C 0.58 -3.13 4.31", "H 0.22 -3.05 2.11", "H 2.48 -1.60 2.05", "H 3.39 -1.36 4.55", "H 1.71 -2.68 6.17", "H -0.25 -3.72 4.67", "C 0.88 0.14 6.18", "H 0.51 1.16 6.30", "H 1.97 0.15 6.29", "H 0.48 -0.44 7.02", "C 1.37 0.91 2.95", "H 1.25 0.73 1.87", "H 2.44 0.92 3.15", "H 0.97 1.92 3.14"], "nearest_atoms_of_the_slab": ["H 0.00 0.00 0.00", "H -1.33 -2.33 0.00", "H 1.36 -2.31 -0.01", "H -1.33 2.35 0.00", "H 1.36 2.37 0.00", "H 2.73 0.01 0.00", "H -2.69 0.01 0.00", "H 0.01 -4.66 0.00", "H 4.06 -2.32 0.00", "Ru 1.36 0.80 -1.03", "H -4.03 -2.32 0.01", "Ru 2.71 -1.54 -1.03", "Ru -1.34 0.79 -1.03", "Ru -2.69 -1.54 -1.03", "Ru 1.36 -3.88 -1.03", "Ru 0.01 -1.54 -1.03", "H -4.03 2.35 0.01", "Ru -1.34 -3.88 -1.03", "H 2.71 -4.66 0.01", "H 4.06 2.35 0.01", "H -2.68 -4.65 0.01"]}}, "as_the_other_functionals_relaxed_it": {"rev-vdW-DF2": {"lattice_longer_by_percent": 0.5, "distance_from_its_H_to_Ru_ang": 2.95}, "vdW-DF2": {"lattice_longer_by_percent": 3.6, "distance_from_its_H_to_Ru_ang": 3.1}}, "orbital_levels_from_the_vacuum_eV": {"about": "An empty level within 1.2 eV of the vacuum is left out.", "r²SCAN+rVV10": {"free_adsorbate": {"highest_filled": -5.95, "lowest_empty": -1.53}}}, "runs_below": "They are those on the slab with its adsorbate, and any that ran out of memory. The references' had like inputs, and are left out with their warnings. The first steps were stopped after six on purpose, which the DFT code can call a failure.", "run_times": ["relaxations with a learned potential, and not DFT (109 atoms): 42 s on one shared H100.", "search for poses with the learned potential PET-MAD-S 1.6.0 and D3, 2 runs (109 atoms): 1,305 to 1,373 s each on 16 vCPUs (AMD EPYC).", "r²SCAN+rVV10 first steps from several poses in the DFT code, 4 runs (109 atoms): 461 to 1,898 s each on 8 vCPUs (AMD EPYC, Intel Xeon).", "r²SCAN+rVV10 relaxation, 6 runs (109 atoms): 89 to 1,087 s each on 8 vCPUs (AMD EPYC, Intel Xeon).", "run in the DFT code that needed more memory: 479 s on 8 vCPUs (AMD EPYC).", "r²SCAN+rVV10 single point (109 atoms): 444 s on 16 vCPUs (Intel Xeon).", "r²SCAN+rVV10 single point, 3 runs (109 atoms): 424 to 1,546 s each on 8 vCPUs (AMD EPYC, Intel Xeon).", "rev-vdW-DF2 relaxation (109 atoms): 1,386 s on 8 vCPUs (Intel Xeon).", "rev-vdW-DF2 single point (109 atoms): 182 s on 8 vCPUs (Intel Xeon).", "vdW-DF2 relaxation (109 atoms): 1,222 s on 8 vCPUs (Intel Xeon).", "vdW-DF2 single point (109 atoms): 478 s on 8 vCPUs (Intel Xeon)."]}